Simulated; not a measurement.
{"formula": "Sr3Co4Sn4", "space_group": "I-43m", "property": "magnetic ordering temperature, exchange couplings and magnons", "method": {"name": "r²SCAN linear response, with a classical Monte Carlo", "program": "The DFT code and UppASD 6.0.2"}, "notes": ["The spins are turned slightly, with all the electrons free to relax, and the energy is mapped on E = −Σ J e·e over pairs of unit vectors, so a positive J favours parallel spins.", "The model leaves out anisotropy, which can hold a collinear order against a small gain.", "The Curie–Weiss temperature is much rougher than an ordering temperature, and can have the wrong sign where couplings compete.", "A coupling's neighbours are the number of such pairs that an atom of its first site has, on average.", "The values leave out spin–orbit coupling.", "The remaining notes are on the crystal's structure and ground state.", "r²SCAN puts the magnetic metals Cr, Fe and Co too low in energy beside many of their compounds, so one that has been made can seem unstable, most of all where that element is among its competing phases.", "A non-collinear magnetic order, of which none was calculated, may be lower.", "r²SCAN can give a metal moments that are too large, or that the real one lacks, and can choose the wrong order."], "caution": "Some of these results are doubtful; see the notes after them.", "structure": {"cell": {"a": 7.987}, "sites": [["Sr", "6b", 0, 0.5, 0.5], ["Co", "8c", 0.1138, 0.1138, 0.1138], ["Sn", "8c", 0.3016, 0.3016, 0.3016]], "relaxed_in": "r²SCAN", "starting_structure": "a calculated one from the Alexandria database"}, "values": {"curie_temperature_K": null, "mean_field_temperature_K": null, "curie_weiss_temperature_K": 65, "model_keeps_the_order": false, "magnon_bandwidth_meV": null, "mean_spins_with_what_they_induce_μB": {"Co": 1.55}, "chief_couplings": [{"pair": "Co–Co", "distance_Å": 2.57, "neighbours": 1.5, "spins": "parallel", "J_meV": 86.6}, {"pair": "Co–Co", "distance_Å": 2.57, "neighbours": 1.5, "spins": "opposed", "J_meV": -40.5}, {"pair": "Co–Co", "distance_Å": 5.04, "neighbours": 3, "spins": "opposed", "J_meV": -9.9}, {"pair": "Co–Co", "distance_Å": 5.04, "neighbours": 3, "spins": "parallel", "J_meV": -1.9}, {"pair": "Co–Co", "distance_Å": 6.43, "neighbours": 3, "spins": "opposed", "J_meV": -1.4}, {"pair": "Co–Co", "distance_Å": 6.43, "neighbours": 3, "spins": "parallel", "J_meV": -0.7}, {"pair": "Co–Co", "distance_Å": 6.92, "neighbours": 8, "spins": "parallel", "J_meV": {"from": -8.8, "to": 1.1}}, {"pair": "Co–Co", "distance_Å": 7.38, "neighbours": 12, "spins": "half opposed", "J_meV": {"from": -2.6, "to": 0.7}}, {"pair": "Co–Co", "distance_Å": 7.99, "neighbours": 1.5, "spins": "parallel", "J_meV": 5.2}, {"pair": "Co–Co", "distance_Å": 7.99, "neighbours": 4.5, "spins": "parallel", "J_meV": -0.5}]}, "ground_state": {"method": "r²SCAN", "program": "dft", "energy_above_hull_meV_per_atom": 210, "magnetic_order": "ferrimagnetic", "kind_of_order_is_decided_in_this_method": false}, "notes_on_the_results": {"notes": ["In this calculation it is a metal.", "All of one atom's couplings add up to: Co +209 meV. In such a sum each counts as positive where it favours this order. The model fades them out between 12 and 24 Å, and each sum is of the faded ones, though the chief couplings are given whole. Pairs that the crystal's symmetry relates have different couplings in this order, which no Heisenberg model on a rigid lattice would give. One cause may be that the order strains the cell, so that the pairs' lengths differ from those listed by up to 0.13 Å. The couplings are therefore averaged for all but the magnons, and then add up to: Co +1.97 meV. In the model, parallel spins lie 7.4 meV per spin below this order, with the structure held.", "Cooled in UppASD, the model ends in another collinear order, 58 meV per spin below this order. That gain is 98.3% of the cooled state's energy. In that state the Co–Co pairs at 2.57 Å that are opposed in this order have a mean cosine of +1.00, and the Co–Co pairs at 5.04 Å that are parallel in this order have a mean cosine of −1.00.", "In a classical Monte Carlo (UppASD) the cooled state orders at 323 K, against 458 K in mean field. Since that state isn't the collinear order that was calculated, neither of its temperatures is given as a value. Couplings from small turns may not hold so far from the calculated order, so they suggest only that turning some spins would lower it. In a ferrimagnet the Curie–Weiss temperature describes only the susceptibility far above the transition, and says little about the transition itself.", "The response is on a k-mesh of 343 points, with a smearing of 0.1 eV.", "A metal's distant couplings converge slowly. In our test on 142 metals of up to 16 atoms, by the force theorem, a k-mesh 1.5 times as fine, with the couplings faded out by 36 Å, changed the mean-field temperature by a median 1%. It changed those stiffnesses and magnon speeds that we would give as values by a median 3%, and one in ten by over 14%, and it reversed the order's stability against small turns in 9 of the metals.", "The remaining notes are on the crystal's structure and ground state.", "The magnetic order is undecided, since the lowest states are too close to rank with confidence.", "In its magnetic order, a distortion strains the crystal by up to 1.9% and shifts atoms by up to 0.09 Å, which is averaged out in the structure that is given."]}, "run_times": {"this_property": ["r²SCAN single point (11 atoms, 4×4×4 k-mesh, spin-polarised, light settings): 29 s on 4 vCPUs (Intel Xeon).", "r²SCAN single point with exchange couplings (11 atoms, 7×7×7 k-mesh, spin-polarised): 7.1 min on 8 vCPUs (Intel Xeon).", "UppASD, classical Heisenberg Monte Carlo temperature scan with the model's ground state and spin waves (4 spins and 1,851 couplings per cell, supercells of some thousands of spins): 7.4 min on 2 vCPUs (AMD EPYC).", "Together these used 73 vCPU-minutes."]}}